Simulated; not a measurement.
{"formula": "Nb2VO6", "space_group": "P4_2/mnm", "property": "relaxed structure and formation energy", "method": {"name": "r²SCAN", "program": "dft", "known_error": "On oxides and halides in our tests, it missed measured formation enthalpies by 0.07 eV per atom and volumes by 1% on average. Its competing phases and elements may have used any of our builds. Put on one zero, their energies agreed within 0.13 meV per atom in nine of ten, but about one magnetic run in fifty ended in another state."}, "notes": ["A learned potential took the relaxation's first steps, and DFT finished it. No distortion of lower symmetry was looked for, except any that an order of spins or orbitals brings, so the crystal may be unstable against one.", "The hull is built from a list of measured and predicted phases of these elements, in the same method. Most of those were relaxed by a learned potential and then loosely by DFT, which in a few left the potential's cell as it was.", "In our tests the cohesive energies of 22 transition metals missed by 0.4 eV per atom on average, and a compound carries its elements' errors in proportion.", "A label such as O1 counts that element's sites, in the structure's order.", "The formation energy is relative to bcc Nb, bcc V and O₂ molecules.", "Its gap is called direct or indirect in the zone of the magnetic cell, which is twice as large as the crystal's primitive cell and folds its bands.", "r²SCAN can choose the wrong magnetic order, or give one to a crystal that really has none."], "caution": "Some of these results are doubtful; see the notes after them.", "structure": {"cell": {"a": 4.769, "c": 9.05}, "sites": [["Nb", "4e", 0, 0, 0.3299], ["V", "2a", 0, 0, 0], ["O", "4f", 0.3086, 0.3086, 0], ["O", "8j", 0.2977, 0.2977, 0.3287]], "relaxed_in": "r²SCAN", "before_relaxation": {"source": "a guess, made by putting other elements into another crystal's structure, and relaxing or resizing it with learned potentials", "space_group": "P4_2/mnm", "cell": {"a": 4.793, "c": 9.1}, "sites": [["Nb", "4e", 0, 0, 0.3302], ["V", "2a", 0, 0, 0], ["O", "4f", 0.3039, 0.3039, 0], ["O", "8j", 0.2993, 0.2993, 0.3314]]}}, "values": {"formation_energy_eV_per_atom": -2.824, "energy_above_hull_meV_per_atom": 0, "cohesive_energy_eV_per_atom": 6.67, "band_gap_eV": 0.13, "gap_is_direct": false, "least_direct_gap_eV": 0.17, "density_g_per_cm3": 5.37, "volume_Å3_per_atom": 11.43, "magnetic_order": "antiferromagnetic", "kind_of_order_is_decided_in_this_method": true, "net_moment_μB_per_formula_unit": 0.0, "dimensions_of_bonding": 3, "is_polar": false, "nearest_neighbours_Å": {"Nb–O": 1.98, "V–O": 2.07}, "neighbours": {"Nb": "6 O (2 at 1.98 and 4 at 2.01 Å) [NbO₆ octahedron, angles 80 to 96°]", "V": "6 O (4 at 2.07 and 2 at 2.08 Å) [VO₆ octahedron, angles 83 to 97°]", "O1": "2 Nb at 2.01 Å and 1 V at 2.08 Å", "O2": "2 Nb at 1.98 and 2.01 Å and 1 V at 2.07 Å"}, "shortest_distances_of_other_pairs_Å": {"Nb–V": 2.99, "Nb–Nb": 3.08}, "lowest_mixture_of_other_formulas": [{"formula": "NbVO4", "space_group": "I4_1md", "share_of_atoms": 0.667, "formation_energy_eV_per_atom": -2.817, "structure_is_by_analogy": true}, {"formula": "NbO2", "space_group": "I4_1/a", "share_of_atoms": 0.333, "formation_energy_eV_per_atom": -2.793, "structure_is_from": "the Materials Project"}], "energy_above_that_mixture_meV_per_atom": -14}, "notes_on_the_results": {"notes": ["Through its 6 O, Nb shares edges with 1 Nb and 1 V, and corners with 4 Nb (Nb–O–Nb 134°) and 4 V. Through its 6 O, V shares edges with 2 Nb, and corners with 8 Nb.", "Another structure of this formula, one from our own calculations in space group P2_1/c, is level with the crystal, and has nearly the same volume.", "The relaxed crystal is itself among the listed phases, one built by analogy with a form of Ta₂VO₆.", "Without a U, the gap in r²SCAN of a compound with moments on an open d shell can be several times too narrow."]}, "run_times": {"relaxation_and_ground_state": ["The learned potential PET-OMat, first guess at the structure, which DFT may not use (18 atoms): 5 s on 4 vCPUs (AMD EPYC).", "r²SCAN single point, 4 runs (18 atoms): from 10 s (128 k-points, light settings) to 21 s (128 k-points, spin-polarised, light settings) on 4 vCPUs (AMD EPYC), summing to 60 s.", "r²SCAN single point, 6 runs (spin-polarised): from 11 s (36 atoms, 64 k-points, light settings) to 45 s (36 atoms, 216 k-points) on 16 vCPUs (AMD EPYC), summing to 1.9 min.", "r²SCAN relaxation, 3 runs (spin-polarised): from 15 s (18 atoms, 192 k-points, 7 steps) to 23 s (36 atoms, 54 k-points, 5 steps) on 16 vCPUs (AMD EPYC), summing to 56 s.", "r²SCAN single point with band energies, 2 runs (36 atoms, 216 k-points, spin-polarised): 80 s (bands at 25 k-points) and 99 s (bands at 62 k-points) on 16 vCPUs (AMD EPYC).", "Together these used 98 vCPU-minutes."]}}